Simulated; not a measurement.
{"formula": "ZrSnF6", "space_group": "P2/c", "property": "point defect", "of": {"defect": "Sb on Sn's site"}, "method": {"name": "r²SCAN+rVV10 supercell at one k-point, searched from several starting structures in PBEsol, corrected for its size, and set against HSE06's band edges", "program": "VASP 6.6.1, with our DFT code for the band edges and the permittivity, and pydefect 0.10.1 for the correction"}, "notes": ["Charges from +1 to −3 were calculated, in a supercell of 96 atoms whose images lie 10.3 Å apart. There, at one mean-value k-point, away from Γ, VASP relaxed 20 defect structures with PBEsol, and then, with r²SCAN+rVV10, the best at each charge that the defect held. A relaxation stops, often at its first step in the second functional, once it is predicted to gain under 4 meV more in the first or 8 meV in the second, and that gain is counted. One that runs out of steps may have up to 50 meV left. The size correction (after Kumagai and Oba) uses a static permittivity of 10 to 26 by axis.", "The remaining notes are on the crystal's structure and ground state.", "The gap of a halide in r²SCAN+rVV10 is typically 25 to 35% too narrow, by our tests."], "caution": "Some of these results are doubtful; see the notes after them.", "structure": {"cell": {"a": 6.614, "b": 5.128, "c": 7.319, "beta": 120.01}, "sites": [["Zr", "2e", 0, 0.02, 0.25], ["Sn", "2f", 0.5, 0.5294, 0.25], ["F", "4g", 0.1074, 0.1955, 0.0262], ["F", "4g", 0.2351, 0.3075, 0.4157], ["F", "4g", 0.3083, 0.1689, 0.8099]], "relaxed_in": "r²SCAN+rVV10", "starting_structure": "a measured one from the Crystallography Open Database"}, "values": {"host_band_gap_eV": 5.03, "stable_charges": [1], "further_charges_may_be_stable": true, "transition_levels": [], "formation_energy_with_fermi_level_at_valence_band_top_eV": {"+1": -1.87}, "formation_energy_with_fermi_level_in_mid_gap_eV": 0.64, "growth_for_these_energies": {"favours_the_defect": "most", "chemical_potentials_from_elements_at_0_K_eV": {"Sb": 0.0, "Sn": -0.67}, "in_equilibrium_with": ["elemental Sb", "solid ZrF₄ from the Materials Project", "solid SnSbF₅ (structure by analogy)"]}}, "ground_state": {"method": "r²SCAN+rVV10", "program": "our DFT code", "energy_above_hull_meV_per_atom": 0, "magnetic_order": "none"}, "notes_on_the_results": {"notes": ["Aligned by the mean electrostatic potential, HSE06's valence-band top lies 0.45 eV below r²SCAN+rVV10's, and its conduction-band bottom 0.35 eV above r²SCAN+rVV10's, whose gap is 4.23 eV with the supercell's settings. These values leave out spin–orbit coupling, which narrows the ground state's gap by 0.04 eV. Unless it is said below, a deep level stays put while those edges move, so its depth changes by that edge's shift.", "At a charge of +1, it has 4 F at 2.00 to 2.16 Å, where Sn had 4 F at 2.18 to 2.34 Å. At a charge of −1, it has 3 F at 2.13 to 2.46 Å, where Sn had 4 F at 2.18 to 2.34 Å (of which 2 F are now 2.77 to 2.99 Å away), and lies 0.5 Å off the site. At a charge of −3, it has 2 F at 2.27 Å, where Sn had 4 F at 2.18 to 2.34 Å (of which 4 F are now 3.29 to 3.41 Å away), and lies 1.5 Å off the site, and 2 Sn atoms have moved 1.0 Å towards the defect's site.", "The following capture's numbers are only for information, and aren't settled, since the energy of one of its two charges isn't. At a charge of −1 the defect can capture a hole from the valence-band top, which frees 3.41 eV. The atoms then move, by 8.5 amu^½ Å in mass-weighted distance, and give 1.38 eV to phonons, so the emission peaks at 2.03 eV. Of that relaxation, 0.43 eV is the correction for the cell's size, mostly for the ions' polarisation beyond it. The motion and its forces are only those within the cell. By the forces that set off that motion, the phonons' mean energy is 37 meV, and so the Huang–Rhys factor is 37. That makes the band 0.53 eV wide at half its height in the cold, and 0.68 eV at 300 K. The two states' parabolas cross 0.75 eV up, which is the classical barrier to capture without light. Any error in HSE06's gap passes into these energies. This capture is at the level (0/−1), 3.41 eV above the valence-band top and 1.62 eV below the conduction-band bottom. That isn't among the levels above, since the state at a charge of 0 misses being stable by 0.12 eV where it comes nearest. In that state, with one unpaired electron and 54% of the atoms' spin on one Sb, it has 3 F at 2.07 to 2.22 Å, where Sn had 4 F at 2.18 to 2.34 Å (of which 1 F is now 2.68 Å away), and lies 0.3 Å off the site.", "At a charge of −3 at least one starting structure didn't settle, or rearranged the whole cell, and is left out.", "At a charge of −1, but for the move of the conduction-band bottom to HSE06's, electrons are bound hardly more deeply than in the perfect crystal, if at all, and may lie on the host. So that charge isn't counted. At a charge of −3, but for the move of the conduction-band bottom to HSE06's, electrons are bound hardly more deeply than in the perfect crystal, if at all, and may lie on the host. So that charge isn't counted. Whether a charge more negative than +1 is stable isn't known, since that turns on an energy that this method can't give.", "These numbers aren't settled, and are only for information. With the Fermi level at the valence-band top, the formation energy came out at 1.77 eV at a charge of 0, 5.18 eV at −1, 9.01 eV at −2 and 12.50 eV at −3. Counted from the valence-band top, the runs put the level (+1/−1) at 3.53 eV and the level (−1/−3) at 3.66 eV.", "F₂ is taken as no richer than at 1000 K and 1 bar, and all else is at 0 K. With the Fermi level less than 1.87 eV above the valence-band top its energy is below zero, so it would form until it had pushed the Fermi level back.", "Only the nearest neighbours are listed, so longer bonds may be left out. HSE06 often makes so wide a gap too narrow, by a few tenths of an eV or, in the widest, by over 2 eV, so levels may lie further from one edge or both than is given, and one just inside the true gap may be missed. The edges' error also passes into the formation energies of charged states, and of those with a shallow or localised carrier.", "The remaining notes are on the crystal's structure and ground state.", "Only estimates put some other structures of this formula higher, so one may still be lower. They rest partly on a stored DFT result in our DFT code's r²SCAN, shifted by a fit to the scale of our DFT code's r²SCAN+rVV10, and partly on a structure that a learned potential relaxed, and DFT didn't."], "on_the_method": {"known_error": "Twenty donors' levels were 0.15 eV from measured ones on average, but the seven deeper than 0.1 eV were 0.4 off and the worst 1.4; formation energies were 0.5 eV off for Schottky and Frenkel pairs, nearly all in halides, and a like calculation of neutral oxygen vacancies was 0.8 eV off."}}, "run_times": {"this_property": ["Our DFT code, r²SCAN single point (16 atoms, 48 k-points): 8 s on 4 vCPUs (AMD EPYC).", "Our DFT code, r²SCAN single point (16 atoms, 180 k-points): 6 s on 16 vCPUs (AMD EPYC).", "Our DFT code, r²SCAN single point with band energies (16 atoms, 48 k-points, bands at 103 k-points): 12 s on 16 vCPUs (Intel Xeon).", "Our DFT code, r²SCAN single point with band energies, 2 runs (16 atoms, 48 k-points): 11 s (bands at 18 k-points) and 12 s (bands at 33 k-points) on 4 vCPUs (AMD EPYC).", "Our DFT code, HSE06 single point with band energies (16 atoms, 30 k-points, bands at 2 k-points): 53 s on 16 vCPUs (AMD EPYC).", "Our DFT code, r²SCAN single point with band energies (16 atoms, 96 k-points, bands at 4 k-points): 9 s on 4 vCPUs (AMD EPYC).", "Our DFT code, r²SCAN DFPT Γ-point phonons, permittivity and Born charges with their ground state (16 atoms, 48 k-points, further k-points of its own for the field's response): 30 s on 16 vCPUs (AMD EPYC).", "pydefect, finite-size charge corrections, 22 runs: 2 to 4 s each on 4 vCPUs, summing to 49 s.", "Its runs, timed or not, include those on the perfect crystal, and any on an element, but not those behind its hull of competing phases."]}}